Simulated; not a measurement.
{"formula": "MgAg6Al2", "space_group": "C2/c", "property": "electric field gradients and quadrupole couplings", "method": {"name": "r²SCAN", "program": "dft", "known_error": "In our tests on 74 crystals, 83 quadrupole couplings of various elements lay typically 10% from the measured ones, and within 25% four times in five, though small ones can be far off."}, "notes": ["The gradients are for atoms at rest. Vzz is the tensor's principal value of largest size. A coupling is the size of eQVzz/h, for the isotope's tabulated quadrupole moment Q (Stone, IAEA, INDC(NDS)-0833, 2021). A site's number counts its element's sites in the structure's order."], "caution": "Some of these results are doubtful; see the notes after them.", "values": {"sites": {"Mg": {"Vzz_1e21_V_per_m2": -0.15, "asymmetry": 0.21, "isotope": "25Mg", "quadrupole_coupling_size_MHz": 0.71, "highest_NQR_line_MHz": 0.211}, "Ag1": {"Vzz_1e21_V_per_m2": -4.48, "asymmetry": 0.41}, "Ag2": {"Vzz_1e21_V_per_m2": -3.64, "asymmetry": 0.24}, "Ag3": {"Vzz_1e21_V_per_m2": -3.29, "asymmetry": 0.16}, "Al": {"Vzz_1e21_V_per_m2": -0.46, "asymmetry": 0.47, "Vzz_axis": "at 43° to its shortest bond (to Ag)", "isotope": "27Al", "quadrupole_coupling_size_MHz": 1.64, "highest_NQR_line_MHz": 0.473}}}, "structure": {"cell": {"a": 13.112, "b": 9.538, "c": 4.903, "beta": 96.97}, "sites": [["Mg", "4e", 0, 0.1203, 0.25], ["Ag", "8f", 0.0552, 0.3764, 0.5227], ["Ag", "8f", 0.1156, 0.1309, 0.8067], ["Ag", "8f", 0.2284, 0.1226, 0.348], ["Al", "8f", 0.1644, 0.3719, 0.0921]], "relaxed_in": "r²SCAN", "starting_structure": "a calculated one from the Alexandria database"}, "ground_state": {"method": "r²SCAN", "program": "dft", "energy_above_hull_meV_per_atom": 48, "magnetic_order": "none"}, "notes_on_the_results": {"notes": ["At Al, a coarser mesh of k-points changes the gradient by 8%.", "By Löwdin's projections, Al's p orbital along the axis of Vzz holds 0.97 electrons, and the two across it 0.89 each on average. These counts move charge from anions to cations, so they compare only between sites with like neighbours, and to about 0.03 electron. In our tests an imbalance of under 0.2 electron followed the gradient poorly.", "At Mg, Ag1, Ag2 and Ag3, a coarser mesh of k-points may change the gradient by up to a quarter, or by 0.04 × 10²¹ V/m² where it is small.", "The remaining notes are on the crystal's structure and ground state.", "Another structure of this formula, one from Alexandria in space group P4_2/mnm, lies 17 meV per atom below the crystal."]}, "run_times": {"this_property": ["r²SCAN single point with electric field gradients, 2 runs (18 atoms): 35 s (288 k-points) and 65 s (640 k-points) on 16 vCPUs (Intel Xeon).", "r²SCAN single point (18 atoms, 288 k-points): 49 s on 16 vCPUs (Intel Xeon).", "Together these used 40 vCPU-minutes."]}}